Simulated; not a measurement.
{"formula": "TlMo3Se3", "space_group": "P6_3/m", "property": "band gap", "method": {"name": "HSE06, without phonons or spin–orbit coupling, but for the values that name the coupling", "program": "dft", "known_error": "In our tests HSE06 closed several narrow gaps, of up to 0.3 eV, and an optical one of 0.75 eV. A zero can also be false where the real crystal has a lower symmetry."}, "notes": ["The calculation keeps the crystal's symmetry, so it could miss a gap that needs orbitals or charges to order, or atoms to pair."], "caution": "The crystal's structure or ground state is in some doubt; see the notes after the results.", "structure": {"cell": {"a": 9.14, "c": 4.492}, "sites": [["Tl", "2c", "1/3", "2/3", 0.25], ["Mo", "6h", 0.0313, 0.1799, 0.25], ["Se", "6h", 0.3598, 0.2957, 0.25]], "relaxed_in": "r²SCAN", "starting_structure": "a calculated one from the Materials Project"}, "values": {"band_gap_eV": 0.0, "band_gap_with_spin_orbit_eV": 0.0}, "measured": ["Measured: band gap 0 eV (Fe3Te3Tl type, a metal, no gap)."], "ground_state": {"method": "r²SCAN", "program": "dft", "energy_above_hull_meV_per_atom": 0, "band_gap_eV": 0.0, "band_gap_with_spin_orbit_eV": 0.0, "magnetic_order": "none"}, "notes_on_the_results": {"notes": ["The valence and conduction bands overlap, by at least 0.14 eV.", "When HSE06 is made self-consistent with spin–orbit coupling, any gap is still under 0.05 eV.", "The remaining notes are on the crystal's structure and ground state.", "The ground state's bands, in r²SCAN, touch or overlap only slightly, and that functional can close a real gap."]}, "run_times": {"this_property": ["HSE06 single point with band energies (14 atoms, 54 k-points, bands at 3 k-points): 2.2 min on 16 vCPUs (AMD EPYC).", "HSE06 single point (14 atoms, 54 k-points): 69 s on 16 vCPUs (AMD EPYC).", "HSE06+SOC single point with band energies (14 atoms, 54 k-points, bands at 1 k-point): 13 min on 16 vCPUs (AMD EPYC).", "Together these used 4.3 vCPU-hours."]}}